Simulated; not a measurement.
{"formula": "SrWO4", "space_group": "I4_1/a", "property": "the optical frequencies, with the atoms that move in each", "method": {"name": "lattice dynamics at Γ, starting from the crystal as relaxed in rev-vdW-DF2", "program": "VASP 6.6.1", "run_in": "rev-vdW-DF2", "as_run": ["VASP calculated the vibrations at Γ from displacements in rev-vdW-DF2, for the relaxed crystal."], "in_general": "The harmonic frequencies at the zone centre of the primitive cell are calculated in the ground state's own method and magnetic order, for a metal or an insulator. They leave out the longitudinal shift, anharmonicity and the rest of the zone, so they can't show that a crystal is stable. Against 15 or more crystals' measurements, r²SCAN's and HSE06's highest frequency was typically 2 or 3% off, more if soft. Our DFT code gives the force constants, or VASP the forces on displaced atoms, from which our own scripts take them. The scripts impose the crystal's symmetry and the acoustic sum rule, and find the modes."}, "notes": ["VASP calculated the vibrations at Γ from displacements in rev-vdW-DF2, for the relaxed crystal."], "structure": {"origin_choice": 2, "cell": {"a": 5.433, "c": 11.964}, "sites": [["Sr", "4a", 0, 0.25, 0.125], ["W", "4b", 0, 0.25, 0.625], ["O", "16f", 0.1413, 0.0131, 0.708]], "relaxed_in": "rev-vdW-DF2", "starting_structure": "a calculated one from the Materials Project"}, "values": {"lowest_optical_vibration_at_Γ_in_cm⁻¹": 73, "highest_vibration_at_Γ_without_the_longitudinal_shift_in_cm⁻¹": 908}, "notes_on_the_results": {"notes": ["Optical vibrations at Γ in cm⁻¹, each with the element that has the largest share of its kinetic energy: 73 (79% W), 100 (×2, 66% W), 129 (×2, 80% O), 131 (×2, 81% Sr), 140 (70% Sr), 150 (×2, 54% Sr), 162 (93% Sr), 189 (100% O), 234 (×2, 91% O), 236 (100% O), 242 (90% O), 296 (×2, 90% O), 324 (100% O), 326 (99% O), 359 (96% O), 368 (×2, 95% O), 397 (98% O), 401 (100% O), 787 (90% O), 789 (×2, 88% O), 793 (×2, 88% O), 824 (88% O), 906 (100% O), 908 (100% O). In a polar crystal these are the transverse frequencies.", "Each element's frequency in cm⁻¹, if one of its atoms moved in every primitive cell, all in step, with the other atoms held, as a root mean square over sites and directions: Sr 136, W 295 and O 515. The root mean square of all the frequencies at Γ, with the three acoustic ones as zero, is 441 cm⁻¹."]}, "run_times": {"this_calculation": ["VASP, rev-vdW-DF2 forces in one displaced cell for Γ phonons, 10 runs (12 atoms, 75 k-points): 1.8 to 5.7 min each on 16 vCPUs, summing to 37 min."]}}